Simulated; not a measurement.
{"subject": "Ge with Te on 1.56% of the Ge sites (6.8×10²⁰ cm⁻³)", "series": ["Dopants on 1.56% of the Ge sites of Ge (6.8×10²⁰ cm⁻³)", "Te in Ge"], "host": {"name": "Ge", "space_group": "Fd-3m", "conventional_vectors_ang": {"a": [5.676, 0.0, 0.0], "b": [0.0, 5.676, 0.0], "c": [0.0, 0.0, 5.676]}, "about": "Its lattice was relaxed beforehand in our DFT code, with r²SCAN. Its conduction edge is taken at L, whose valleys hold nearly all of its electrons, though at this lattice most of these methods put the valley at Γ a little lower.", "conduction_edge_at": "L", "valence_edge_at": "Γ"}, "cell": {"about": "One neutral dopant in a periodic cell with the undoped lattice, so the dopants form an ordered array, all of them substitutional, with no pairs, clusters or compensating defects. It doesn't show whether so much can be dissolved, or how much of it would be active in a real sample. In particular, one neutral dopant can't form a negative DX centre by taking another's electron.", "formula": "Ge63Te", "nearest_dopants_apart_ang": 11.4, "vectors_ang": [[11.353, 0.0, 0.0], [0.0, 11.353, 0.0], [0.0, 0.0, 11.353]]}, "structure": {"method": "r²SCAN in VASP 6.6.1 (our patched build), on a k-mesh of 3×3×3, through Γ, with our own optimiser. PBEsol first relaxed 6 starts with no symmetry in a cell of 64 atoms: the dopant on its site, with its neighbours moved out or in, with a bond broken in either of two ways, and shaken. r²SCAN then relaxed the lowest few there, each with the symmetry that it nearly had, and the best once more with no symmetry and a bond stretched. A form with less symmetry is taken only if it's lower by about 0.03 eV. In r²SCAN, a dopant whose valence differs from the replaced atom's began with a moment, and unless one is given lost it, or was lower without it. A hybrid's own relaxation, which wasn't run, might trap a carrier that this leaves free.", "known_error": "The search can miss a lower form for a dopant with two or more spare electrons. ", "site": "Ge site, beside 4 Ge", "point_group": "-43m", "keeps_the_site's_symmetry": true, "dopant's_move_ang": 0.0, "bonds_ang": ["Ge 2.726", "Ge 2.726", "Ge 2.726", "Ge 2.726"], "the_replaced_atom's_bonds_ang": ["Ge 2.458", "Ge 2.458", "Ge 2.458", "Ge 2.458"], "atoms_near_the_dopant_ang": ["Te 0.000 0.000 0.000", "Ge -1.574 -1.574 -1.574", "Ge -1.574 1.574 1.574", "Ge 1.574 -1.574 1.574", "Ge 1.574 1.574 -1.574", "Ge 0.022 2.875 2.875", "Ge -0.022 2.875 -2.876", "Ge -0.022 -2.876 2.875", "Ge 0.022 -2.876 -2.876", "Ge 2.875 0.022 2.875", "Ge 2.875 -0.022 -2.876", "Ge 2.875 2.875 0.022", "Ge 2.875 -2.876 -0.022", "Ge -2.876 -0.022 2.875", "Ge -2.876 0.022 -2.876", "Ge -2.876 2.875 -0.022", "Ge -2.876 -2.876 0.022"]}, "lattice_strain": {"method": "r²SCAN in VASP 6.6.1 (our patched build): the doped cell's stress, less the undoped cell's and corrected for the plane waves' cutoff and the forces left on its atoms, over the host's stiffness. This is the strain that would free the cell, to first order, averaged over the dopant's orientations. It includes the free carriers' own effect. The bands below are at the undoped lattice, and the gap's further change is the undoped host's under this strain, in r²SCAN.", "known_error": "Against measured lattices, for 17 dopants in Si, Ge, diamond, GaAs, GaSb and two oxides, the median error in the strain over the dopants' density was 0.25 Å³, or 9%, with every sign right, which passed our check. In those oxides, Nb's in SrTiO₃ was 1% too large, and Sn's in In₂O₃ 37% too small. It has no layered host. ", "mean_linear_strain_percent": 0.528, "linear_strain_over_the_dopants'_density_ang3": 7.73, "gap's_further_change_eV": -0.054}, "bands": {"method": "Each method is a self-consistent run in VASP 6.6.1 (our patched build) on the structure above, with a Gaussian smearing of 0.08 eV and no spin–orbit coupling. Our own script unfolds its orbitals by projecting them on the host's Bloch states. A doped cell's band edge is where most of the weight of the host's edge state has gone, so the dopant's own states may lie in the gap beyond it. Where the dopant splits degenerate states, an edge or valley is the mean of those that fold onto one k-point of the cell. Changes are from the same cell with no dopant, and an edge's own shift is against the mean potential at the cores of the host's atoms beyond the dopant's neighbours. A share on an atom is that of the weight within all the atoms' spheres. Carriers count as free where over half of their orbital (or 35%, if that gives a whole number of them) lies on the host's few states nearest the edge, or nearly all on its nearest dozen, and the edge itself holds some. Two filled orbitals that share one such state evenly count as one. The plane waves reach 330 eV, with the PAW files Ge_GW and Te_GW. The undoped host's Fermi surface for that many carriers comes from fine k-meshes of its primitive cell, in the same method, at 0 K, and gives the rigid bands' values. The unfolded band's shift and slope at 4 pairs of k-points then give the values with the dopant, and those with the same carriers in a uniform background in its place. Those points lie away from the array's Bragg planes, on HSE06's surface for the nearest of 0.5, 1, 2 or 3 carriers in the cell. An ordered array also slows an orbital just by mixing in the host's states that it folds nearby, as a random alloy wouldn't. So the slope is divided by that which the same mixture of up to 14 of the nearest would have in the rigid bands. The Fermi level and the edges keep the array's repulsion between those states, except among nearly level ones, whose mean is taken. The optical mass is ne²/ε₀ωp², with ωp unscreened, so a measured plasma edge lies lower by about √ε∞. It has no enhancement by phonons. None of these functionals has the carriers' dynamical screening, which narrows a real doped crystal's gap, and only the hybrid has part of their exchange. The absorption edge is the lowest vertical transition that the carriers don't block, whether or not it's allowed, with no excitons or band tails. The band that holds no carriers is taken to shift as its edge does. The array folds host states near the conduction edge onto each other, and the dopant's self-consistent potential mixes them. The scattering potential is the root-mean-square matrix element between those that first become nearly level, about 0.02 eV from the edge and 0.96 Å⁻¹ apart, times the cell's volume. Where a second band is nearly level at the same wavevector, the mean includes the element with it too, which may be zero by symmetry. In the Born approximation the rate of scattering between them goes as its square. It isn't a mobility, and says nothing of scattering between other states. It's left out where the dopant mixes them strongly with further levels.", "known_error": "The masses missed our check against measured plasma energies: for 10 pairs of host and dopant, HSE06's median error was 32%, and the meta-GGAs' 19 to 34%. In HSE06, Mo in In₂O₃ got no mass, and counts as a miss. P in Ge was within 1%, Sn in In₂O₃ about 10% too light, C in GaAs 45% too heavy, and Nb in SrTiO₃ 65% too light. Two labs' masses for Al in ZnO themselves differ by a factor of 1.8. The rise of the absorption edge, or of the Fermi level over the valence edge, missed our check: for 10 donors in oxides and GaN, HSE06's was always above the measured one, by a median of 0.24 eV, or 82%, and the meta-GGAs' by 0.23 to 0.29 eV. It had the right order in 39 of the 41 pairs of one lab's samples that differ by over 0.05 eV. The gap's narrowing by carriers missed our check: for Si in β-Ga₂O₃ and Zn in GaAs, HSE06 gave only about 12% of that inferred from measurements, and the meta-GGAs about 5%. In our tests on F in ZnO and Al in Si, a cutoff of 620 eV with finer grids moved the meta-GGAs' change of gap, Fermi level and mass by at most 1%. For Al in 54 atoms of Si, a finer k-mesh moved HSE06's by 3%, 1% and under 1%. The array's shape matters. For 147 dopants in two shapes of cell, scaled to one concentration, r²SCAN's change of gap differed by a median of 0.012 eV (28% of it), and for one in ten by over 0.04 eV, or more than its own size. Between two shapes of cell, for 120 donors and acceptors in r²SCAN, the dopant's effect on the Fermi level differed by a median of 0.006 eV (2% of its depth), and for one in ten by over 0.04 eV (9%). Its effect on the mass differed by under 4% of the mass for nine in ten.", "HSE06, a screened hybrid": {"k_mesh": "2×2×2, shifted off Γ", "spin": "It was started with a moment, and lost it.", "outcome": "Each dopant gives 2 free electrons to the host's conduction band, or 1.4×10²¹ cm⁻³.", "undoped_gap_eV": 0.734, "gap_change_eV": -0.049, "conduction_edge": {"shift_eV": -0.163, "weight_kept_percent": 93, "on_the_dopant_percent": 2.7, "split_between": [{"shift_eV": -0.492, "weight_percent": 17}, {"shift_eV": -0.088, "weight_percent": 74}]}, "valence_edge": {"shift_eV": -0.114, "weight_kept_percent": 97, "on_the_dopant_percent": 2.4}, "next_valleys": [{"band": "conduction", "at": "Γ", "from_the_edge_when_undoped_eV": -0.042, "change_eV": 0.053}, {"band": "conduction", "at": "0.81 of the way from Γ to X", "from_the_edge_when_undoped_eV": 0.322, "change_eV": -0.071}], "free_electrons": {"undoped_in_a_uniform_background": {"gap_change_eV": -0.056, "fermi_level_above_the_conduction_edge_eV": 0.533, "absorption_edge's_rise_eV": 0.532, "optical_mass_in_electron_masses": 0.198, "unscreened_plasma_energy_eV": 3.09}, "undoped_with_rigid_bands": {"fermi_level_above_the_conduction_edge_eV": 0.52, "absorption_edge's_rise_eV": 0.576, "optical_mass_in_electron_masses": 0.201, "unscreened_plasma_energy_eV": 3.06, "states_at_the_fermi_level_per_eV_cm3": 7.2e+21}}, "notes": ["We couldn't follow the unfolded band at the sampled k-points, where the dopant mixes strongly with it or another band crosses it, so it's given no Fermi level or mass.", "It may also have a state with a moment, as another method does. Their energies weren't compared.", "In this method the undoped conduction band has another state 0.03 eV further into the gap than the edge that is followed, and so a narrower gap than is given."]}, "r²SCAN, a meta-GGA": {"k_mesh": "6×6×6, shifted off Γ", "spin": "It was started with a moment, and lost it.", "outcome": "Each dopant gives 2 free electrons to the host's conduction band, or 1.4×10²¹ cm⁻³.", "undoped_gap_eV": 0.448, "gap_change_eV": -0.009, "conduction_edge": {"shift_eV": -0.116, "weight_kept_percent": 93, "on_the_dopant_percent": 2.6, "split_between": [{"shift_eV": -0.389, "weight_percent": 17}, {"shift_eV": -0.051, "weight_percent": 74}]}, "valence_edge": {"shift_eV": -0.107, "weight_kept_percent": 97, "on_the_dopant_percent": 2.6}, "next_valleys": [{"band": "conduction", "at": "Γ", "from_the_edge_when_undoped_eV": -0.062, "change_eV": 0.035}, {"band": "conduction", "at": "0.81 of the way from Γ to X", "from_the_edge_when_undoped_eV": 0.346, "change_eV": -0.082}], "free_electrons": {"undoped_in_a_uniform_background": {"gap_change_eV": -0.012, "fermi_level_above_the_conduction_edge_eV": 0.526, "absorption_edge's_rise_eV": 0.596, "optical_mass_in_electron_masses": 0.2, "unscreened_plasma_energy_eV": 3.07}, "undoped_with_rigid_bands": {"fermi_level_above_the_conduction_edge_eV": 0.53, "absorption_edge's_rise_eV": 0.612, "optical_mass_in_electron_masses": 0.201, "unscreened_plasma_energy_eV": 3.06, "states_at_the_fermi_level_per_eV_cm3": 7.2e+21}, "rigid_bands'_change_with_spin_orbit_coupling": {"fermi_level's_depth_eV": 0.0, "optical_mass_percent": 0}}, "scattering_potential_for_electrons_eV_ang3": 52.0, "notes": ["We couldn't follow the unfolded band at the sampled k-points, where the dopant mixes strongly with it or another band crosses it, so it's given no Fermi level or mass.", "It may also have a state with a moment, as another method does. Their energies weren't compared.", "In this method the undoped conduction band has another state 0.06 eV further into the gap than the edge that is followed, and so a narrower gap than is given."]}, "TASK, a meta-GGA made for band gaps": {"k_mesh": "6×6×6, shifted off Γ", "spin": "It was started with a moment, and lost it.", "outcome": "Each dopant gives 2 free electrons to the host's conduction band, or 1.4×10²¹ cm⁻³.", "undoped_gap_eV": 0.785, "gap_change_eV": -0.025, "conduction_edge": {"shift_eV": -0.134, "weight_kept_percent": 93, "on_the_dopant_percent": 2.7, "split_between": [{"shift_eV": -0.451, "weight_percent": 17}, {"shift_eV": -0.06, "weight_percent": 74}]}, "valence_edge": {"shift_eV": -0.109, "weight_kept_percent": 98, "on_the_dopant_percent": 2.4}, "next_valleys": [{"band": "conduction", "at": "Γ", "from_the_edge_when_undoped_eV": -0.077, "change_eV": 0.046}, {"band": "conduction", "at": "0.81 of the way from Γ to X", "from_the_edge_when_undoped_eV": 0.439, "change_eV": -0.139}], "free_electrons": {"undoped_in_a_uniform_background": {"gap_change_eV": -0.024, "fermi_level_above_the_conduction_edge_eV": 0.559, "absorption_edge's_rise_eV": 0.645, "optical_mass_in_electron_masses": 0.192, "unscreened_plasma_energy_eV": 3.13}, "undoped_with_rigid_bands": {"fermi_level_above_the_conduction_edge_eV": 0.564, "absorption_edge's_rise_eV": 0.675, "optical_mass_in_electron_masses": 0.193, "unscreened_plasma_energy_eV": 3.12, "states_at_the_fermi_level_per_eV_cm3": 6.5e+21}}, "scattering_potential_for_electrons_eV_ang3": 55.0, "notes": ["We couldn't follow the unfolded band at the sampled k-points, where the dopant mixes strongly with it or another band crosses it, so it's given no Fermi level or mass.", "It may also have a state with a moment, as another method does. Their energies weren't compared.", "In this method the undoped conduction band has another state 0.08 eV further into the gap than the edge that is followed, and so a narrower gap than is given."]}, "LAK, a meta-GGA made for gaps and bonding": {"k_mesh": "6×6×6, shifted off Γ", "spin": "It was started with a moment, and the array's moments are all parallel. An edge's level is the two spins' mean.", "outcome": "Each dopant gives 2 free electrons to the host's conduction band, or 1.4×10²¹ cm⁻³.", "undoped_gap_eV": 0.754, "gap_change_eV": -0.028, "conduction_edge": {"shift_eV": -0.123, "weight_kept_percent": 92, "on_the_dopant_percent": 3.0, "split_in_the_majority_spin_between": [{"shift_eV": -0.456, "weight_percent": 16}, {"shift_eV": -0.056, "weight_percent": 76}], "minority_spin_over_majority_eV": 0.009}, "valence_edge": {"shift_eV": -0.095, "weight_kept_percent": 98, "on_the_dopant_percent": 2.4, "minority_spin_over_majority_eV": 0.0}, "next_valleys": [{"band": "conduction", "at": "Γ", "from_the_edge_when_undoped_eV": 0.032, "change_eV": 0.029}, {"band": "conduction", "at": "0.81 of the way from Γ to X", "from_the_edge_when_undoped_eV": 0.301, "change_eV": -0.085}], "free_electrons": {"undoped_in_a_uniform_background": {"gap_change_eV": -0.013, "fermi_level_above_the_conduction_edge_eV": 0.485, "absorption_edge's_rise_eV": 0.459, "optical_mass_in_electron_masses": 0.213, "unscreened_plasma_energy_eV": 2.98}, "undoped_with_rigid_bands": {"fermi_level_above_the_conduction_edge_eV": 0.487, "absorption_edge's_rise_eV": 0.473, "optical_mass_in_electron_masses": 0.213, "unscreened_plasma_energy_eV": 2.97, "states_at_the_fermi_level_per_eV_cm3": 7.5e+21}}, "notes": ["We couldn't follow the unfolded band at the sampled k-points, where the dopant mixes strongly with it or another band crosses it, so it's given no Fermi level or mass."]}}, "run_times": ["PBEsol relaxation of a doped cell in VASP, 6 runs (64 atoms): 140 to 529 s each on 8 vCPUs (AMD EPYC, Intel Xeon).", "r²SCAN relaxation of a doped cell in VASP, 3 runs (64 atoms): 631 to 1,078 s each on 16 vCPUs (AMD EPYC).", "r²SCAN relaxation of a doped cell in VASP (64 atoms): 838 s on 32 vCPUs (AMD EPYC).", "r²SCAN bands of the doped cell in VASP, 2 runs (64 atoms): 316 to 480 s each on 32 vCPUs (AMD EPYC).", "r²SCAN stress of the doped cell in VASP (64 atoms): 2,190 s on 16 vCPUs (AMD EPYC).", "r²SCAN stress of the undoped cell in VASP (64 atoms): 479 s on 16 vCPUs (AMD EPYC).", "r²SCAN bands of the undoped cell in VASP (64 atoms): 330 s on 32 vCPUs (AMD EPYC).", "r²SCAN bands of the undoped cell with carriers in a uniform background in VASP (64 atoms): 406 s on 32 vCPUs (AMD EPYC).", "TASK bands of the doped cell in VASP (64 atoms): 1,242 s on 32 vCPUs (AMD EPYC).", "TASK bands of the undoped cell in VASP (64 atoms): 347 s on 32 vCPUs (AMD EPYC).", "TASK bands of the undoped cell with carriers in a uniform background in VASP (64 atoms): 320 s on 32 vCPUs (AMD EPYC).", "LAK bands of the doped cell in VASP (64 atoms): 506 s on 32 vCPUs (AMD EPYC).", "LAK bands of the undoped cell in VASP (64 atoms): 200 s on 32 vCPUs (AMD EPYC).", "LAK bands of the undoped cell with carriers in a uniform background in VASP (64 atoms): 365 s on 32 vCPUs (AMD EPYC).", "HSE06 bands of the doped cell in VASP (64 atoms): 1,953 s on 32 vCPUs (AMD EPYC).", "HSE06 bands of the undoped cell in VASP (64 atoms): 1,041 s on 32 vCPUs (AMD EPYC).", "HSE06 bands of the undoped cell with carriers in a uniform background in VASP (64 atoms): 1,153 s on 32 vCPUs (AMD EPYC)."]}